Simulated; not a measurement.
{"subject": "A step of wet etching: the Si–Si bond of SiF–Si across the dimer of a nine-atom cage cut from Si(100) and capped with H, attacked in water by water, with 3 further water molecules", "context": "The cluster is a free molecule that stands for one site of silicon, with no lattice to hold it. The etchant is met in rinses and every aqueous bath. Clusters and etchants are crossed systematically, so this needn't be a workable etch, and one step's rate isn't a film's etch rate.", "cluster_smiles": "F[Si:1]12[SiH2][SiH]3[SiH2][SiH]([SiH2]1)[SiH2][SiH:2]2[SiH2]3", "etchant_smiles": "[OH2:3]", "numbered_atoms": "1 is the centre, 2 leaves it, and 3 or an atom like it attacks. Protons on N, O, S and halogens are free to move, so the names are of the starting forms.", "total_charge": 0, "method": {"search": "A learned potential (OrbMol-v2), with a correction for the solvent that we fitted to DFT, searched at random for the complexes, intermediates and saddles, with protons passing directly or by way of the other molecules. It kept only paths on which the named etchant breaks the named bond, though a water may bind the centre too, and which leave the cluster's other bonds whole. So an attack by another of the molecules, on another bond or on a capping group may be faster. Most of that search ran on a quicker network that we taught to copy the potential, which then refined the lowest. All structures are closed shells, so no path by way of radicals, or of the solid's own electrons and holes, was searched.", "structures_and_vibrations": "B3LYP-D4 in PySCF, in a C-PCM continuum of water with SMD's radii (but at least 2 Å for metals), then converged the lowest candidates, followed each saddle downhill to both its ends by relaxations in short steps, and gave the vibrations, by differences of its forces. Its basis is def2-SVP on H to F, and def2-TZVP on heavier atoms without the main groups' f functions, with diffuse functions on N, chalcogens and halogens. Every structure, vibration and energy here is from DFT or beyond. ", "energies": "Final energies are single points by PySCF, in the def2-TZVPD basis with density fitting, in SMD's continuum of water at 25 °C, with SMD18's radii for Br and I and at least 2 Å for each metal. Elements past Kr have def2's scalar-relativistic core potentials, and there is no other relativity, no spin–orbit coupling and no counterpoise correction. The second continuum is C-PCM, with 1.2 times the van der Waals radii (1.32 Å for H, and at least 2.4 Å for metals) and no surface tensions. The values in a vacuum are on the same structures. There most ions with two or more negative charges don't bind their last electrons, which only the basis holds in. CCSD(T) is a composite estimate of its basis limit in a vacuum, with ωB97M-V's solvation energy added: Hartree–Fock in quadruple zeta, MP2's correlation extrapolated from triple and quadruple zeta (both by PySCF), and Psi4's DLPNO-CCSD(T) less its local MP2 in triple zeta, with its normal cut-offs, but for a tight one on pairs and looser ones on triples. The bases are jun-cc-pV(n+d)Z for H, B to F and Al to Cl, cc-pwCVnZ for the d block, and aug-cc-pwCVnZ less its highest diffuse shell for the heavier p block, with core potentials from Cu on. The d block's outer cores and the heavier p block's d shells are correlated, and other cores are frozen. On 14 small reactions of ours, the local approximation was 0.014 eV (0.6% of their mean size) from canonical CCSD(T) on average, and at most 0.04 eV (3%), and bound every complex a little too weakly.", "charges_and_bond_orders": "Charges, Wiberg's bond orders (both in intrinsic atomic orbitals) and frontier levels are ωB97M-V's in SMD. Atoms are numbered by their lines in that point's own structure, and angles are in degrees.", "free_energies": "A free energy adds to each method's energy the zero-point and thermal terms of a rigid rotor and harmonic oscillator, with Grimme's free-rotor entropy for soft modes, at 1 mol/L. Each state is the lowest arrangement that was found for it, with no symmetry number or entropy of conformers, so values are for one bond. Changes of conformer and of hydrogen bonds, the moves of protons away from an intermediate's centre or within the reactants' and products' complexes, and a metal's uptake of water are all taken to be fast.", "barriers_and_rates": "The barrier is the largest rise in free energy along the path, from the separate reactants, their complex, or any intermediate that is reached before that rise's top. B3LYP-D4, with estimated thermal terms, judges which minima off the path are so reached. But where such a minimum seemed deep enough to raise the barrier, and its way in lay within about 30 kJ/mol of that top, ωB97M-V at 25 °C settles it for all methods. Every method's barrier is along the path that is lowest by ωB97M-V, which needn't be its own lowest. Rates are Eyring's, with no tunnelling or recrossing. The continuum is that of pure water at 25 °C at every temperature, which is a rough stand-in for a hot or concentrated bath, and its own entropy is counted in the energy. Bringing molecules together costs a gas's entropy here, so a barrier from the separate reactants probably grows too fast with temperature, by roughly 15 kJ/mol in 100 K, and these rates give no reliable activation energy."}, "known_errors": "These calculations missed their check against measurements, in every method. On 31 measured rates of molecules in water, ωB97M-V's barriers are 13 kJ/mol (17%) off on average, which is over a hundredfold in rate. It orders 49 of 53 clearly different pairs of molecules' rates rightly, but its differences are about as far off as the measured ones are large. Against 19 etch rates of Si, Ge and their compounds, each taken as one site's barrier, it's 27 kJ/mol (30%) off, and orders only 16 of 21 clear pairs rightly, so it doesn't predict selectivities. Its 22 activation energies are 30 kJ/mol (51%) too low on average. No molecule tested an oxidation, fluoride's attack on Si, or any bond of Si or Ge but Si–O, and nothing tested HfO₂, ZrO₂, a low-k film or any III–V compound but AlN. For Si–Si and Si–H bonds, ωB97M-V's barriers are 4 kJ/mol (5%) off on average against five etch rates of silicon, in baths with no oxidant. In our own tests, three new searches in place of the one, with an earlier and less thorough way of following them up, moved 102 barriers by 4 kJ/mol (6%) on average, 13 of them by over 10, and by at most 26. Converging and vibrating the structures again in a triple-zeta basis on every atom moved 21 smaller cases' barriers by 1.2 kJ/mol (1.4%) on average, and by at most 4. The forces leave out the grid's response. Adding it, on a finer grid, moved 34 structures' free energies by 0.3 kJ/mol on average (0.4% of a typical barrier), and by at most 3.", "separate_reactants": {"about": "The zero of every level is the cluster alone at 1 mol/L, and the etchant together with its waters at 13.8 mol/L, which is pure water's 55.3 shared among such clusters, each in the continuum.", "cluster": {"centre": "Si2", "centre's_charge": 0.6, "centre's_neighbours": [{"atoms": "Si2–Si8", "group": "SiH(Si)(Si), which leaves", "length_ang": 2.38, "bond_order": 0.94, "charge": 0.01}, {"atoms": "Si2–F1", "group": "F", "length_ang": 1.648, "bond_order": 0.6, "charge": -0.58, "hydrogen_bonds_accepted": 0, "angle_from_the_leaving_atom": 112}, {"atoms": "Si2–Si3", "group": "SiH₂(Si)", "length_ang": 2.354, "bond_order": 0.96, "charge": 0.2, "angle_from_the_leaving_atom": 106}, {"atoms": "Si2–Si10", "group": "SiH₂(Si)", "length_ang": 2.354, "bond_order": 0.96, "charge": 0.2, "angle_from_the_leaving_atom": 106}], "highest_filled_eV": -8.915, "lowest_empty_eV": -0.143}, "etchant_with_its_waters": {"molecules": "4 H₂O", "highest_filled_eV": -11.552}}, "mechanism": "associative: the centre takes a new group, and the bond breaks afterwards", "lowest_path_found": [{"point": "the reactants' complex", "molecules": "Si₉H₁₃F + 4 H₂O", "free_energy_at_25_C_kJ_per_mol": {"ωB97M-V": 22.3, "PBE0-D3(BJ)": 20.0, "r²SCAN-D4": 21.6, "LC-ωPBE-D3(BJ)": 21.6, "ωB97M-V in C-PCM": 29.9}, "energy_without_thermal_terms_by_ωB97M-V_kJ_per_mol": -24.0, "centre": "Si2", "centre's_charge": 0.57, "centre's_neighbours": [{"atoms": "Si2–Si9", "group": "SiH(Si)(Si), which leaves", "length_ang": 2.379, "bond_order": 0.94, "charge": 0.01}, {"atoms": "Si2–F1", "group": "F", "length_ang": 1.656, "bond_order": 0.59, "charge": -0.57, "hydrogen_bonds_accepted": 1, "angle_from_the_leaving_atom": 112}, {"atoms": "Si2–Si3", "group": "SiH₂(Si)", "length_ang": 2.352, "bond_order": 0.96, "charge": 0.22, "angle_from_the_leaving_atom": 106}, {"atoms": "Si2–Si7", "group": "SiH₂(Si)", "length_ang": 2.35, "bond_order": 0.96, "charge": 0.21, "angle_from_the_leaving_atom": 106}]}, {"point": "saddle 1", "what": "Between the two ends of its descents, Si2–O14 forms and H31 moves from O14 to O12.", "unstable_mode_per_cm": "47i", "that_mode_mostly_changes": ["O14–H31", "Si2–O14"], "free_energy_at_25_C_kJ_per_mol": {"ωB97M-V": 76.6, "PBE0-D3(BJ)": 72.0, "r²SCAN-D4": 64.9, "LC-ωPBE-D3(BJ)": 80.9, "ωB97M-V in C-PCM": 87.4}, "energy_without_thermal_terms_by_ωB97M-V_kJ_per_mol": 25.7, "centre": "Si2", "centre's_charge": 0.79, "centre's_neighbours": [{"atoms": "Si2–Si9", "group": "SiH(Si)(Si), which leaves", "length_ang": 2.507, "bond_order": 0.78, "charge": -0.07}, {"atoms": "Si2–F1", "group": "F", "length_ang": 1.726, "bond_order": 0.47, "charge": -0.6, "hydrogen_bonds_accepted": 1, "angle_from_the_leaving_atom": 84}, {"atoms": "Si2–Si3", "group": "SiH₂(Si)", "length_ang": 2.358, "bond_order": 0.93, "charge": 0.14, "angle_from_the_leaving_atom": 98}, {"atoms": "Si2–Si7", "group": "SiH₂(Si)", "length_ang": 2.394, "bond_order": 0.9, "charge": 0.13, "angle_from_the_leaving_atom": 93}, {"atoms": "Si2–O14", "group": "OH", "length_ang": 1.828, "bond_order": 0.5, "charge": -0.83, "hydrogen_bonds_accepted": 1, "angle_from_the_leaving_atom": 161}], "other_changing_bonds": [{"atoms": "O12–H31", "length_ang": 1.077, "bond_order": 0.57}, {"atoms": "O14–H31", "length_ang": 1.402, "bond_order": 0.27}]}, {"point": "intermediate 1", "what": "an adduct", "molecules": "Si₉H₁₄OF⁻ + H₃O⁺ + 2 H₂O", "free_energy_at_25_C_kJ_per_mol": {"ωB97M-V": 61.6, "PBE0-D3(BJ)": 58.5, "r²SCAN-D4": 52.5, "LC-ωPBE-D3(BJ)": 64.5, "ωB97M-V in C-PCM": 74.4}, "energy_without_thermal_terms_by_ωB97M-V_kJ_per_mol": 9.6, "centre": "Si2", "centre's_charge": 0.79, "centre's_neighbours": [{"atoms": "Si2–Si9", "group": "SiH(Si)(Si), which leaves", "length_ang": 2.385, "bond_order": 0.9, "charge": -0.0}, {"atoms": "Si2–F1", "group": "F", "length_ang": 1.829, "bond_order": 0.34, "charge": -0.64, "hydrogen_bonds_accepted": 1, "angle_from_the_leaving_atom": 86}, {"atoms": "Si2–Si3", "group": "SiH₂(Si)", "length_ang": 2.364, "bond_order": 0.92, "charge": 0.15, "angle_from_the_leaving_atom": 109}, {"atoms": "Si2–Si7", "group": "SiH₂(Si)", "length_ang": 2.487, "bond_order": 0.78, "charge": 0.02, "angle_from_the_leaving_atom": 96}, {"atoms": "Si2–O14", "group": "OH", "length_ang": 1.736, "bond_order": 0.64, "charge": -0.83, "hydrogen_bonds_accepted": 1, "angle_from_the_leaving_atom": 126}], "imaginary_modes_counted_as_real_per_cm": ["51i"]}, {"point": "saddle 2", "what": "Between the two ends of its descents, Si2–Si9 breaks.", "unstable_mode_per_cm": "62i", "that_mode_mostly_changes": ["Si2–Si9"], "free_energy_at_25_C_kJ_per_mol": {"ωB97M-V": 65.9, "PBE0-D3(BJ)": 67.9, "r²SCAN-D4": 64.5, "LC-ωPBE-D3(BJ)": 82.4, "ωB97M-V in C-PCM": 78.9}, "energy_without_thermal_terms_by_ωB97M-V_kJ_per_mol": 17.6, "centre": "Si2", "centre's_charge": 1.04, "centre's_neighbours": [{"atoms": "Si2–Si9", "group": "SiH(Si)(Si), which leaves", "length_ang": 3.337, "bond_order": 0.2, "charge": -0.4}, {"atoms": "Si2–F1", "group": "F", "length_ang": 1.679, "bond_order": 0.54, "charge": -0.59, "hydrogen_bonds_accepted": 1, "angle_from_the_leaving_atom": 173}, {"atoms": "Si2–Si3", "group": "SiH₂(Si)", "length_ang": 2.356, "bond_order": 0.93, "charge": 0.16, "angle_from_the_leaving_atom": 82}, {"atoms": "Si2–Si7", "group": "SiH₂(Si)", "length_ang": 2.355, "bond_order": 0.94, "charge": 0.18, "angle_from_the_leaving_atom": 82}, {"atoms": "Si2–O14", "group": "OH", "length_ang": 1.691, "bond_order": 0.68, "charge": -0.85, "hydrogen_bonds_accepted": 1, "angle_from_the_leaving_atom": 77}]}, {"point": "intermediate 2", "what": "an intermediate with the bond broken and a new group on the centre", "molecules": "Si₉H₁₄OF⁻ + H₃O⁺ + 2 H₂O", "free_energy_at_25_C_kJ_per_mol": {"ωB97M-V": 58.2, "PBE0-D3(BJ)": 57.4, "r²SCAN-D4": 50.0, "LC-ωPBE-D3(BJ)": 73.1, "ωB97M-V in C-PCM": 73.0}, "energy_without_thermal_terms_by_ωB97M-V_kJ_per_mol": 13.6, "centre": "Si2", "centre's_charge": 1.12, "centre's_neighbours": [{"atoms": "Si2–Si9", "group": "SiH(Si)(Si), which leaves", "length_ang": 3.971, "bond_order": 0, "charge": -0.39}, {"atoms": "Si2–F1", "group": "F", "length_ang": 1.647, "bond_order": 0.6, "charge": -0.58, "hydrogen_bonds_accepted": 1, "angle_from_the_leaving_atom": 152}, {"atoms": "Si2–Si3", "group": "SiH₂(Si)", "length_ang": 2.356, "bond_order": 0.93, "charge": 0.14, "angle_from_the_leaving_atom": 89}, {"atoms": "Si2–Si7", "group": "SiH₂(Si)", "length_ang": 2.359, "bond_order": 0.93, "charge": 0.17, "angle_from_the_leaving_atom": 83}, {"atoms": "Si2–O11", "group": "OH", "length_ang": 1.665, "bond_order": 0.72, "charge": -0.87, "hydrogen_bonds_accepted": 1, "angle_from_the_leaving_atom": 51}], "imaginary_modes_counted_as_real_per_cm": ["52i"]}, {"point": "saddle 3", "what": "Between the two ends of its descents, H33 moves from O12 to O13 and H35 moves from O13 to Si9.", "unstable_mode_per_cm": "966i", "that_mode_mostly_changes": ["O13–H35", "Si9–H35"], "free_energy_at_25_C_kJ_per_mol": {"ωB97M-V": 63.9, "PBE0-D3(BJ)": 57.1, "r²SCAN-D4": 43.3, "LC-ωPBE-D3(BJ)": 72.0, "ωB97M-V in C-PCM": 76.1}, "energy_without_thermal_terms_by_ωB97M-V_kJ_per_mol": 30.7, "centre": "Si2", "centre's_charge": 1.13, "centre's_neighbours": [{"atoms": "Si2–Si9", "group": "SiH(Si)(Si), which leaves", "length_ang": 3.941, "bond_order": 0, "charge": -0.23}, {"atoms": "Si2–F1", "group": "F", "length_ang": 1.655, "bond_order": 0.59, "charge": -0.58, "hydrogen_bonds_accepted": 1, "angle_from_the_leaving_atom": 152}, {"atoms": "Si2–Si3", "group": "SiH₂(Si)", "length_ang": 2.361, "bond_order": 0.93, "charge": 0.16, "angle_from_the_leaving_atom": 85}, {"atoms": "Si2–Si7", "group": "SiH₂(Si)", "length_ang": 2.36, "bond_order": 0.91, "charge": 0.13, "angle_from_the_leaving_atom": 89}, {"atoms": "Si2–O13", "group": "OH", "length_ang": 1.639, "bond_order": 0.79, "charge": -0.93, "hydrogen_bonds_accepted": 1, "angle_from_the_leaving_atom": 47}], "other_changing_bonds": [{"atoms": "Si9–H35", "length_ang": 1.869, "bond_order": 0.5}, {"atoms": "O12–H33", "length_ang": 1.047, "bond_order": 0.61}, {"atoms": "O13–H33", "length_ang": 1.475, "bond_order": 0.22}, {"atoms": "O13–H35", "length_ang": 1.219, "bond_order": 0.4}], "other_imaginary_modes_counted_as_real_per_cm": ["24i"]}, {"point": "the products' complex", "molecules": "Si₉H₁₅OF + 3 H₂O", "free_energy_at_25_C_kJ_per_mol": {"ωB97M-V": -79.4, "PBE0-D3(BJ)": -61.8, "r²SCAN-D4": -76.9, "LC-ωPBE-D3(BJ)": -70.5, "ωB97M-V in C-PCM": -77.3}, "energy_without_thermal_terms_by_ωB97M-V_kJ_per_mol": -117.8, "centre": "Si2", "centre's_charge": 1.14, "centre's_neighbours": [{"atoms": "Si2–Si9", "group": "SiH₂(Si)(Si), which leaves", "length_ang": 4.643, "bond_order": 0, "charge": 0.22}, {"atoms": "Si2–F1", "group": "F", "length_ang": 1.643, "bond_order": 0.6, "charge": -0.59, "hydrogen_bonds_accepted": 0}, {"atoms": "Si2–Si3", "group": "SiH₂(Si)", "length_ang": 2.347, "bond_order": 0.94, "charge": 0.17}, {"atoms": "Si2–Si7", "group": "SiH₂(Si)", "length_ang": 2.354, "bond_order": 0.93, "charge": 0.16}, {"atoms": "Si2–O14", "group": "OH", "length_ang": 1.637, "bond_order": 0.8, "charge": -0.89, "hydrogen_bonds_accepted": 1}], "imaginary_modes_counted_as_real_per_cm": ["9i"]}], "barrier": {"at_25_C_kJ_per_mol": {"ωB97M-V": 76.6, "PBE0-D3(BJ)": 72.0, "r²SCAN-D4": 64.9, "LC-ωPBE-D3(BJ)": 82.4, "ωB97M-V in C-PCM": 87.4}, "range_over_the_methods_kJ_per_mol": 22.5, "that_range_as_percent_of_ωB97M-V's_barrier": 29, "by_ωB97M-V_it_runs": "from the separate reactants to saddle 1", "its_parts_by_ωB97M-V_kJ_per_mol": {"energy_in_a_vacuum": 56.1, "the_continuum": -30.3, "zero_point_energy": 2.5, "thermal_enthalpy": -1.6, "minus_T_times_entropy": 50.0}, "the_same_rise_by_the_structures'_B3LYP-D4_kJ_per_mol": 91.6}, "rates": [{"celsius": 25, "barrier_by_ωB97M-V_kJ_per_mol": 76.6, "log10_of_the_rate_per_second_in_pure_water": {"ωB97M-V": -0.6, "PBE0-D3(BJ)": 0.2, "r²SCAN-D4": 1.4, "LC-ωPBE-D3(BJ)": -1.6, "ωB97M-V in C-PCM": -2.5}}, {"celsius": 80, "barrier_by_ωB97M-V_kJ_per_mol": 86.4, "log10_of_the_rate_per_second_in_pure_water": {"ωB97M-V": 0.1, "PBE0-D3(BJ)": 0.8, "r²SCAN-D4": 1.8, "LC-ωPBE-D3(BJ)": -0.7, "ωB97M-V in C-PCM": -1.5}}, {"celsius": 160, "barrier_by_ωB97M-V_kJ_per_mol": 100.8, "log10_of_the_rate_per_second_in_pure_water": {"ωB97M-V": 0.8, "PBE0-D3(BJ)": 1.3, "r²SCAN-D4": 2.2, "LC-ωPBE-D3(BJ)": 0.2, "ωB97M-V in C-PCM": -0.5}}], "net_reaction": {"about": "That bond's reaction with the neutral reagent, between separate molecules in the continuum with no explicit water, each at 1 mol/L but for water, which is pure. Against eight measured equilibria, ωB97M-V's net reactions are 28 kJ/mol (109%) too favourable for the four in which HF replaces a borate's OH, and 6 (47%) off on average for the rest.", "smiles": "F[Si]12[SiH2][SiH]3[SiH2][SiH]([SiH2][SiH]1[SiH2]3)[SiH2]2 + O >> O[Si]1(F)[SiH2][SiH]2[SiH2][SiH2][SiH2][SiH]([SiH2]2)[SiH2]1", "free_energy_at_25_C_kJ_per_mol": {"ωB97M-V": -76.3, "PBE0-D3(BJ)": -56.8, "r²SCAN-D4": -71.5, "LC-ωPBE-D3(BJ)": -65.5, "CCSD(T)": -67.1, "ωB97M-V in C-PCM": -79.5}, "energy_without_thermal_terms_by_ωB97M-V_kJ_per_mol": -99.4}, "other_saddles_or_held_points": {"about": "These are the structures' own B3LYP-D4 energies, with no thermal terms, above the reactants' complex. None is on the paths above.", "list": [{"between": ["an adduct", "a side reaction's product"], "is_a_saddle": true, "energy_kJ_per_mol": 56.8, "changing_bonds_ang": ["F–Si 1.94", "F–H 1.50", "O–H 1.57", "O–H 1.22", "O–H 1.19"]}, {"between": ["intermediate 1", "an adduct"], "is_a_saddle": true, "energy_kJ_per_mol": 60.6, "changing_bonds_ang": ["O–H 1.13", "O–H 1.30"]}, {"between": ["the products' complex", "intermediate 1"], "is_a_saddle": true, "energy_kJ_per_mol": 66.1, "changing_bonds_ang": ["Si–Si 3.13", "Si–H 2.80"]}, {"between": ["intermediate 2", "an adduct"], "is_a_saddle": true, "energy_kJ_per_mol": 67.1, "changing_bonds_ang": ["Si–Si 3.06", "O–H 1.20", "O–H 1.21"]}, {"between": ["the reactants' complex", "intermediate 2"], "is_a_saddle": true, "energy_kJ_per_mol": 68.5, "changing_bonds_ang": ["Si–Si 3.55", "O–H 1.49", "O–H 1.04"]}, {"between": ["the products' complex", "an adduct"], "is_a_saddle": true, "energy_kJ_per_mol": 70.2, "changing_bonds_ang": ["Si–Si 3.63", "Si–H 2.86", "O–H 1.36", "O–H 1.09"]}, {"between": ["an intermediate with the bond broken and a new group on the centre", "an adduct"], "is_a_saddle": true, "energy_kJ_per_mol": 72.2, "changing_bonds_ang": ["Si–Si 3.72"]}, {"between": ["the reactants' complex", "the products' complex"], "is_a_saddle": true, "energy_kJ_per_mol": 83.2, "changing_bonds_ang": ["Si–Si 3.60", "Si–H 2.77", "O–H 1.05", "O–H 1.46"]}]}, "starts_in_the_search": 28959, "series": ["A bond across the dimer of a nine-atom cage cut from Si(100) and capped with H, in which what changes is the centre's groups", "Si–Si bonds of a centre with F in cages cut from silicon, in which what changes is the site", "SiF–Si across the dimer of a nine-atom cage cut from Si(100) and capped with H with each etchant"], "structures_ang": {"the separate cluster": ["F -3.486 -0.109 1.124", "Si -1.876 0.014 0.792", "Si -1.090 2.230 0.892", "Si 0.781 2.036 -0.520", "Si 2.333 0.536 0.418", "Si 1.352 -1.550 0.894", "Si 0.312 -2.392 -1.038", "Si -1.350 -0.764 -1.395", "Si -0.238 1.053 -2.395", "Si -0.539 -1.249 2.261", "H -2.074 3.180 0.304", "H -0.768 2.658 2.279", "H 1.432 3.346 -0.802", "H 3.463 0.340 -0.533", "H 2.888 1.119 1.672", "H 2.357 -2.471 1.492", "H 1.226 -2.518 -2.205", "H -0.282 -3.726 -0.752", "H -2.542 -1.249 -2.143", "H -1.198 2.011 -3.009", "H 0.725 0.611 -3.438", "H -0.264 -0.537 3.537", "H -1.161 -2.568 2.563"], "the reactants' complex": ["F -1.416 0.910 2.193", "Si -1.512 0.284 0.663", "Si -3.412 -1.074 0.383", "Si -2.646 -2.432 -1.378", "Si -2.270 -1.098 -3.279", "Si -0.792 0.675 -2.820", "Si -1.581 1.943 -1.001", "Si 1.182 -0.185 -1.882", "Si 0.366 -1.078 0.138", "Si -0.598 -3.138 -0.466", "O 1.006 2.094 3.195", "O 2.810 0.040 3.560", "O 4.008 0.678 1.170", "O 2.259 2.767 0.854", "H -3.665 -1.898 1.596", "H -4.630 -0.284 0.065", "H -3.581 -3.545 -1.701", "H -1.696 -1.938 -4.366", "H -3.569 -0.551 -3.760", "H -0.572 1.497 -4.042", "H -2.938 2.519 -1.188", "H -0.619 3.040 -0.701", "H 1.829 -1.231 -2.719", "H 2.160 0.912 -1.652", "H 1.360 -1.157 1.239", "H 0.254 -3.893 -1.424", "H -0.850 -3.996 0.725", "H 1.602 1.334 3.406", "H 1.718 2.575 1.662", "H 0.145 1.692 2.992", "H 3.313 0.203 2.723", "H 3.385 1.409 0.928", "H 3.872 -0.006 0.498", "H 1.635 2.734 0.114", "H 3.447 0.198 4.274"], "saddle 1": ["F -0.530 -1.859 1.581", "Si 0.241 -0.435 0.987", "Si -1.058 0.591 -0.693", "Si 0.136 0.442 -2.706", "Si 2.118 1.690 -2.532", "Si 3.409 0.955 -0.715", "Si 2.155 0.976 1.270", "Si 3.712 -1.364 -0.844", "Si 1.492 -2.046 -0.470", "Si 0.607 -1.854 -2.643", "O -3.267 -2.154 1.540", "O -2.979 0.111 2.791", "O -4.045 2.083 1.448", "O -0.530 0.311 2.467", "H -1.426 1.996 -0.336", "H -2.350 -0.140 -0.869", "H -0.650 0.890 -3.892", "H 2.909 1.565 -3.791", "H 1.786 3.136 -2.372", "H 4.667 1.752 -0.619", "H 1.813 2.361 1.728", "H 3.047 0.416 2.334", "H 4.306 -1.835 -2.129", "H 4.639 -1.783 0.248", "H 1.467 -3.485 -0.057", "H -0.680 -2.596 -2.796", "H 1.507 -2.315 -3.740", "H -3.217 -0.749 2.306", "H -3.623 -2.048 0.644", "H -3.403 0.878 2.282", "H -1.912 0.209 2.680", "H -3.376 2.495 0.877", "H -4.369 2.803 2.014", "H -2.299 -2.244 1.419", "H -0.297 1.244 2.589"], "intermediate 1": ["F -1.137 -1.997 0.608", "Si 0.041 -0.604 0.747", "Si -1.186 0.572 -0.896", "Si 0.130 0.229 -2.821", "Si 2.059 1.567 -2.724", "Si 3.168 1.216 -0.686", "Si 1.602 1.306 1.062", "Si 3.743 -1.050 -0.503", "Si 1.614 -2.025 -0.347", "Si 0.789 -2.010 -2.552", "O -3.721 -1.789 1.197", "O -2.852 -0.124 2.927", "O -3.210 2.303 2.106", "O -0.382 -0.640 2.431", "H -1.342 2.028 -0.601", "H -2.557 0.045 -1.164", "H -0.606 0.481 -4.095", "H 2.949 1.253 -3.879", "H 1.677 3.004 -2.849", "H 4.342 2.133 -0.579", "H 0.981 2.669 1.122", "H 2.413 1.216 2.326", "H 4.536 -1.589 -1.644", "H 4.548 -1.262 0.736", "H 1.646 -3.415 0.197", "H -0.397 -2.904 -2.683", "H 1.786 -2.441 -3.574", "H -3.325 -0.748 2.256", "H -4.205 -1.381 0.462", "H -2.996 0.837 2.614", "H -1.854 -0.327 2.799", "H -2.612 2.517 1.370", "H -3.009 2.963 2.790", "H -2.808 -1.951 0.852", "H 0.174 -0.082 2.995"], "saddle 2": ["F 1.131 -2.605 0.005", "Si 0.865 -0.947 -0.019", "Si -1.463 -0.841 -0.364", "Si -2.115 0.921 -1.770", "Si -0.715 0.969 -3.654", "Si 1.488 1.491 -3.035", "Si 2.351 -0.237 -1.703", "Si 1.539 3.289 -1.536", "Si 0.475 2.347 0.339", "Si -1.728 2.763 -0.377", "O 0.250 -4.309 2.055", "O 0.425 -2.187 3.477", "O -1.963 -1.360 3.935", "O 1.375 -0.687 1.572", "H -1.903 -2.169 -0.888", "H -2.114 -0.670 0.968", "H -3.527 0.703 -2.209", "H -1.213 2.003 -4.608", "H -0.761 -0.338 -4.372", "H 2.327 1.624 -4.264", "H 2.708 -1.440 -2.515", "H 3.604 0.221 -1.037", "H 0.976 4.528 -2.161", "H 2.987 3.586 -1.298", "H 0.667 3.432 1.381", "H -2.729 2.656 0.730", "H -2.046 4.047 -1.079", "H 0.879 -5.013 2.282", "H 0.577 -3.928 1.217", "H 0.344 -3.091 2.990", "H 0.825 -1.557 2.789", "H -1.995 -0.632 4.577", "H -2.321 -0.985 3.112", "H -0.523 -1.850 3.676", "H 1.324 0.266 1.783"], "intermediate 2": ["F 2.024 0.912 2.453", "Si 0.733 0.477 1.527", "Si 0.838 1.768 -0.441", "Si -1.108 1.450 -1.715", "Si -2.886 2.164 -0.358", "Si -3.159 0.645 1.411", "Si -1.248 0.745 2.780", "Si -3.448 -1.511 0.519", "Si -1.421 -2.214 -0.446", "Si -1.391 -0.804 -2.332", "O 1.070 -1.126 1.230", "O 2.815 -1.186 -2.470", "O 4.616 0.322 1.056", "O 3.304 -1.633 0.017", "H 2.073 1.407 -1.192", "H 0.950 3.198 -0.034", "H -1.012 2.352 -2.904", "H -2.637 3.545 0.147", "H -4.146 2.206 -1.155", "H -4.312 1.085 2.255", "H -1.159 2.081 3.436", "H -1.281 -0.292 3.850", "H -3.838 -2.385 1.671", "H -4.680 -1.437 -0.334", "H -1.865 -3.504 -1.105", "H -2.560 -0.817 -3.272", "H -0.211 -1.115 -3.207", "H 3.124 -1.446 -0.977", "H 0.319 -1.637 0.748", "H 2.934 -0.241 -2.659", "H 1.878 -1.357 -2.664", "H 5.390 0.063 1.582", "H 3.980 0.683 1.699", "H 2.415 -1.515 0.497", "H 3.900 -0.885 0.387"], "saddle 3": ["F -1.987 -2.380 -1.217", "Si -1.322 -0.970 -0.664", "Si -3.027 0.657 -0.529", "Si -2.283 2.569 0.625", "Si -1.455 1.911 2.721", "Si 0.421 0.530 2.429", "Si -0.351 -1.455 1.432", "Si 2.017 1.643 1.106", "Si 1.125 2.098 -1.024", "Si -0.569 3.662 -0.556", "O 3.336 -2.071 -0.306", "O 1.620 -2.281 -2.237", "O -0.183 -0.581 -1.776", "O 0.121 -4.373 -1.877", "H -4.176 0.054 0.205", "H -3.493 1.010 -1.900", "H -3.469 3.455 0.829", "H -1.070 3.127 3.494", "H -2.506 1.201 3.507", "H 0.979 0.182 3.771", "H -1.381 -2.072 2.316", "H 0.752 -2.442 1.260", "H 2.506 2.806 1.911", "H 3.195 0.723 0.993", "H 2.204 2.894 -1.718", "H -0.184 4.866 0.244", "H -1.174 4.193 -1.816", "H -0.005 -4.938 -2.656", "H 2.982 -2.503 0.489", "H 3.447 -1.140 -0.048", "H 1.114 -3.158 -2.131", "H 2.295 -2.211 -1.476", "H 0.899 -1.540 -2.074", "H -0.747 -3.961 -1.717", "H 0.369 0.493 -1.611"], "the products' complex": ["F 1.545 -3.295 -1.379", "Si 0.788 -1.857 -1.140", "Si 1.808 -0.237 -2.498", "Si 0.586 1.762 -2.356", "Si -1.639 1.355 -2.986", "Si -2.646 -0.143 -1.486", "Si -1.510 -2.198 -1.522", "Si -2.715 0.829 0.652", "Si -0.683 1.718 1.434", "Si 0.651 2.734 -0.217", "O -0.227 -2.218 2.529", "O 3.024 -0.120 1.835", "O 1.651 -0.982 4.079", "O 1.055 -1.389 0.407", "H 1.814 -0.709 -3.910", "H 3.217 -0.032 -2.059", "H 1.190 2.741 -3.309", "H -2.399 2.637 -2.988", "H -1.677 0.797 -4.367", "H -4.055 -0.388 -1.915", "H -1.689 -2.830 -2.859", "H -2.058 -3.119 -0.488", "H -3.704 1.943 0.588", "H -3.223 -0.163 1.641", "H -1.012 2.765 2.444", "H 2.060 2.782 0.268", "H 0.185 4.141 -0.372", "H 0.504 -1.732 1.178", "H -1.076 -1.764 2.643", "H 2.956 0.839 1.710", "H 2.212 -0.638 3.341", "H 0.386 -1.799 3.188", "H 2.224 -1.586 4.574", "H 0.091 0.664 2.129", "H 2.365 -0.506 1.212"]}, "run_times": ["search by a learned potential (OrbMol-v2) plus a model of solvation, 3 runs (35 atoms): 657 to 1,492 s each on 32 vCPUs (AMD EPYC).", "convergence of saddles, with the descents to their ends, by B3LYP-D4 in C-PCM water, in PySCF, 20 runs (35 atoms): 1,237 to 6,946 s each on 16 vCPUs (AMD EPYC, Intel Xeon).", "relaxation of the lowest candidates by B3LYP-D4 in C-PCM water, in PySCF, 9 runs (23 to 35 atoms): 75 to 1,278 s each on 16 vCPUs (AMD EPYC, Intel Xeon).", "vibrations by B3LYP-D4 in C-PCM water, in PySCF, 16 runs (23 to 35 atoms): 450 to 2,549 s each on 32 vCPUs (AMD EPYC, Intel Xeon).", "def2-TZVPD single points in PySCF, in four functionals in SMD water, and in ωB97M-V also in C-PCM and a vacuum, 10 runs (26 to 35 atoms): 692 to 1,834 s each on 8 vCPUs (AMD EPYC, Intel Xeon).", "search by a learned potential (OrbMol-v2) plus a model of solvation, 4 runs (12 to 26 atoms): 33 to 658 s each on 16 vCPUs (AMD EPYC).", "relaxation of the lowest candidates by B3LYP-D4 in C-PCM water, in PySCF, 2 runs (3 to 12 atoms): 17 to 133 s each on 4 vCPUs (AMD EPYC).", "vibrations by B3LYP-D4 in C-PCM water, in PySCF, 2 runs (3 to 12 atoms): 7 to 235 s each on 4 vCPUs (AMD EPYC, Intel Xeon).", "search by a learned potential (OrbMol-v2) plus a model of solvation (3 atoms): 10 s on 4 vCPUs (AMD EPYC).", "def2-TZVPD single points in PySCF, in four functionals in SMD water, and in ωB97M-V also in C-PCM and a vacuum, 3 runs (3 to 23 atoms): 18 to 655 s each on 4 vCPUs (AMD EPYC, Intel Xeon)."]}